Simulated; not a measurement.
{"formula": "Ag6Sn", "space_group": "R-3m", "property": "optical response and colour of a metal", "method": {"name": "r²SCAN", "program": "dft", "known_error": "In our tests on 21 metals, its reflectance near 633 nm missed the measured one by 4 percentage points in the median, but by 19 to 28 in copper, TiN and AuAl₂, and in an earlier test by 38 in VN."}, "notes": ["The spectrum is that of independent particles, without local fields or spin–orbit coupling. The free electrons' damping isn't calculated, but taken as 0.1 eV. The transitions between bands are smeared by 0.1 eV, and their lifetimes, which would smooth peaks and dips, are left out.", "A reflectance is a flat surface's at normal incidence, and the colour is that of its mirror reflection in daylight. They and ε are means over polarisations. The film is free-standing and has that mean ε, and the sunlight is AM1.5G. The sphere is far smaller than the wavelength, and a value for a range is a mean over photon energy.", "r²SCAN puts the filled d bands of Ag too high, so any transitions from them begin too low, in a true metal by some tenths of an eV.", "The lowest plasmon is taken as the first energy at which ε₁ rises through zero with an ε₂ under 2, or under 5 if that zero is sharp.", "The remaining notes are on the crystal's structure and ground state.", "r²SCAN puts grey tin, the reference for Sn, about 0.1 eV per atom too far below white tin, the metal (against the real difference in Mehl et al., arXiv:2010.07168). So a metal's formation energy can be about 0.1 eV too high for each Sn atom, as our fit to measured intermetallics also finds, with a wide scatter. That changes its energy above the hull only where elemental Sn is a competing phase."], "structure": {"cell": {"a": 4.687, "c": 20.115}, "sites": [["Ag", "6c", 0, 0, 0.1443], ["Ag", "6c", 0, 0, 0.285], ["Ag", "6c", 0, 0, 0.4308], ["Sn", "3a", 0, 0, 0]], "relaxed_in": "r²SCAN", "starting_structure": "a calculated one from the Alexandria database"}, "values": {"unscreened_plasma_energy_of_free_electrons_eV": 7.21, "least_unscreened_plasma_energy_over_polarisations_eV": 7.04, "polarisation_of_plasmon_and_onset": "none, as they are those of the mean ε", "lowest_plasmon_eV": null, "interband_onset_eV": null, "reflectance_percent": {"450 nm": 61, "550 nm": 64, "633 nm": 70, "650 nm": 72}, "permittivity_at_633_nm": {"ε1": -12, "ε2": 12}, "interband_ε2": {"0.5 eV": 37, "0.75 eV": 46, "1 eV": 26, "1.25 eV": 13, "1.5 eV": 15, "2 eV": 11, "3 eV": 8.3, "5 eV": 3.4}, "plasmonic_quality_−ε1/ε2_at_633_nm": 1.0, "colour_CIELAB": {"L*": 84, "a*": 4, "b*": 3, "C*": 5}, "sunlight_absorbed_by_an_opaque_piece_percent": 25, "daylight_through_a_10_nm_film_percent": 33, "width_of_hyperbolic_range_eV": 0.0, "absorption_of_a_small_sphere_in_water_um2_per_um3": {"400 to 700 nm": 21, "700 to 1350 nm": 3.4}, "mean_interband_ε2_from_800_to_2500_nm": 28}, "ground_state": {"method": "r²SCAN", "program": "dft", "energy_above_hull_meV_per_atom": 37, "magnetic_order": "none"}, "notes_on_the_results": {"notes": ["The free electrons' plasma energy is 7.21 eV (7.3 across c and 7.0 along c). The mean ε₁ first rises through zero at 7.16 eV, but with an ε₂ of 2.2 that is too damped to count as a plasmon. With such a loss a zero counts only if its width is under a fifth of its energy, and this one's width is 2.73 eV. The mean ε has no plasmon up to 22 eV.", "Up to 8 eV, the mean ε₂ of the transitions between bands has a local peak of 54 at 0.6 eV. It is already over 1 at 0.3 eV, the lowest energy that is looked at, so no onset is given.", "At 633 nm, depending on the polarisation, it reflects 69% across c and 72% along c, a contrast of 3 points.", "The absorption of a small sphere of it in water has no strong, clear peak between 0.5 and 5 eV, but rises to 116 μm² per μm³ by 5 eV. The sphere's plasmon needs ε₁ near −3.5 and a small ε₂."]}, "run_times": {"this_property": ["r²SCAN single point with independent-particle optics (7 atoms, 500 k-points, 104 bands, k·p interpolation between the k-points): 64 s on 4 vCPUs (Intel Xeon)."]}}